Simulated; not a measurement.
{"formula": "Ca2Pt2Cd", "space_group": "Immm", "property": "Bader charges", "method": {"name": "r²SCAN, with Bader's analysis of the density", "program": "our DFT code", "known_error": "In our tests on over 100 crystals, our DFT code's and VASP's mean charges of an element differed by 0.01 e in the median, and by about 0.3 e at most, in perchlorates, where our DFT code's match a calculation with all the electrons."}, "notes": ["A Bader charge is not an oxidation state: in a salt it's usually smaller, and in an alloy it also counts how the atoms share the space.", "Our own script averages the atoms' charges, and gives any maximum of the density on a bond between two like atoms of a non-metal or metalloid to those atoms.", "Electrons between the atoms, as in an electride, count as an atom's unless the density has a maximum there.", "The values leave out spin–orbit coupling."], "values": {"mean_charges_e": {"Ca": 1.39, "Pt": -1.38, "Cd": -0.01}, "mean_basin_volumes_Å3": {"Ca": 13.9, "Pt": 30.0, "Cd": 23.4}}, "structure": {"cell": {"a": 4.442, "b": 5.88, "c": 8.524}, "sites": [["Ca", "4i", 0, 0, 0.2987], ["Pt", "4g", 0, 0.2745, 0], ["Cd", "2b", 0, 0.5, 0.5]], "relaxed_in": "r²SCAN", "starting_structure": "a calculated one from the Materials Project"}, "ground_state": {"method": "r²SCAN", "program": "our DFT code", "energy_above_hull_meV_per_atom": 0, "magnetic_order": "none"}, "run_times": {"this_property": ["Our DFT code, r²SCAN single point with Bader charges (5 atoms, 864 k-points): 13 s on 4 vCPUs (AMD EPYC)."]}}